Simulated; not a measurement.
{"formula": "Ba4O3", "space_group": "P-43m", "property": "doping limits", "method": {"name": "r²SCAN+rVV10 supercells of the charged native defects, at one k-point, corrected for their size, and set against HSE06's band edges", "program": "VASP 6.6.1, with our DFT code for the band edges and the permittivity, and pydefect 0.10.1 for the correction", "known_error": "Where two crystals' limits differed by 0.75 eV or more, the one with the lower value had reached the higher measured carrier density in 26 of 26 p-type pairs, mostly against three oxides, and 36 of 47 n-type ones, and in wide gaps the limits can be too hopeful by 0.7 eV or more."}, "notes": ["A limit is the Fermi level at which the first of these native defects costs nothing, and says nothing of whether a dopant dissolves or is shallow."], "caution": "The crystal's structure or ground state is in some doubt; see the notes after the results.", "structure": {"cell": {"a": 6.029}, "sites": [["Ba", "4e", 0.2673, 0.2673, 0.2673], ["O", "3c", 0, 0.5, 0.5]], "relaxed_in": "r²SCAN+rVV10", "starting_structure": "a calculated one from the Alexandria database"}, "values": {"host_band_gap_eV": 0.45, "p_type_limit_above_valence_band_eV": -0.03, "n_type_limit_below_conduction_band_eV": 0.07, "growth_for_these_limits": "the only one that competing phases leave"}, "ground_state": {"method": "r²SCAN+rVV10", "program": "our DFT code", "energy_above_hull_meV_per_atom": 123, "magnetic_order": "none"}, "notes_on_the_results": {"notes": ["The limits are from vacancies of Ba and O; interstitial Ba and O; the antisites Ba on O and O on Ba. Net charges are in brackets, with any spin. The elements' usual charges are no guide here, so each is taken with its electrons paired at growing charges of both signs, up to one that is too great for it, and beyond 4 only as far as its ions' full charges lead. One that involves only Ba keeps its usual charge, though. Unpaired electrons are tried where one of those states has a level for them. A listed state needn't be the defect's stable one anywhere in the gap, and at a high charge may include carriers that the host traps beside it. A defect that rebuilds its bonds in a way that wasn't calculated may cost less, which would make a limit too hopeful. The supercell has 56 atoms, and its images lie 12.1 Å apart. There, at one mean-value k-point, away from Γ, VASP relaxed 54 defect structures with PBEsol, and then, with r²SCAN+rVV10, each defect's best at each charge that it held. A relaxation stops, often at its first step in the second functional, once it is predicted to gain under 4 meV more in the first or 8 meV in the second, and that gain is counted. One that runs out of steps may have up to 50 meV left. The size correction (after Kumagai and Oba) uses a static permittivity of 18.0, from our DFT code's perturbation theory with r²SCAN. That functional gives this crystal a direct gap of only 0.55 eV, so the permittivity is a rough one, from a coarse k-mesh that avoids the points of high symmetry.", "Aligned by the mean electrostatic potential, HSE06's valence-band top lies 0.08 eV below r²SCAN+rVV10's, and its conduction-band bottom 0.03 eV above r²SCAN+rVV10's, whose gap is 0.35 eV with the supercell's settings. The chemical potentials are bounded by the crystal's competing phases, calculated in our DFT code with r²SCAN+rVV10 at 0 K, and by O₂ at 1000 K and 1 bar, with free energies from CODATA and the NIST-JANAF tables. Any lower form of its own formula is ignored. These energies put the crystal 123 meV per atom above its competing phases of other formulas, so it is taken as level with them, which narrows the chemical potentials' range or fixes them. No growth is in equilibrium with so unstable a crystal. Its own atoms' chemical potentials are on average 0.12 eV higher than those that are used, and one element's may be many times that, which could shift a limit either way.", "p-type limit: −0.03 eV, counted from the valence-band top into the gap, and so inside the band. Only with the Fermi level there would the O vacancy (+, spin 1/2) cost nothing. By HSE06's edges that is too near the edge to tell whether p-type doping is hindered. This is with chemical potentials, counted from the elements at 0 K, of 0.00 eV for Ba and −5.66 eV for O, in equilibrium with elemental Ba and solid BaO from the Materials Project.", "In that growth, with the Fermi level at the valence-band top, the formation energies, in the order in which the donors would pin it, are 0.03 eV for the O vacancy (+, spin 1/2), 0.69 eV for the O vacancy (2+), 2.74 eV for Ba on O (3+, spin 1/2), 2.32 eV for interstitial Ba (2+), 2.37 eV for Ba on O (2+), 1.88 eV for Ba on O (+, spin 1/2) and 2.22 eV for interstitial Ba (+, spin 1/2). Where a defect costs more at a greater charge, by these energies it never takes that charge with the Fermi level in the gap. Around the O vacancy (+, spin 1/2), its 4 nearest Ba (at first 2.56 Å away) move about 0.15 Å outwards.", "n-type limit: 0.07 eV, counted from the conduction-band bottom into the gap. With the Fermi level there, the O vacancy (−, spin 1/2) costs nothing. By HSE06's edges that is too near the edge to tell whether n-type doping is hindered. This is in the same growth.", "In that growth, with the Fermi level at the conduction-band bottom, the formation energies, in the order in which the acceptors would pin it, are −0.07 eV for the O vacancy (−, spin 1/2), 0.39 eV for the O vacancy (2−), 0.99 eV for interstitial O (2−), 2.23 eV for interstitial O (4−), 2.37 eV for Ba on O (3−, spin 1/2), 3.60 eV for Ba on O (4−), 1.83 eV for the Ba vacancy (2−), 3.82 eV for O on Ba (4−), 2.14 eV for Ba on O (2−, spin 1), 3.31 eV for O on Ba (3−, spin 1/2), 1.16 eV for interstitial O (−, spin 1/2), 1.93 eV for the Ba vacancy (−, spin 1/2), 1.94 eV for Ba on O (−, spin 1/2) and 6.54 eV for O on Ba (2−). Where a defect costs more at a greater charge, by these energies it never takes that charge with the Fermi level in the gap. Around the O vacancy (−, spin 1/2), its 4 nearest Ba (at first 2.56 Å away) move about 0.25 Å outwards.", "The O vacancy (4+), the O vacancy (3+), interstitial O (2+), interstitial O (+), Ba on O (4+), O on Ba (2+) and O on Ba (+) are left out, since each doesn't hold that charge here, and takes electrons from the valence band or from distant atoms. The O vacancy (4−), the O vacancy (3−) and interstitial O (3−) are left out, since each doesn't hold that charge here, and gives electrons to the conduction band or to distant atoms. Whether a defect holds a charge was tested only in PBEsol or r²SCAN, so a state that is left out might be held with the Fermi level between r²SCAN's band edge and HSE06's. The p-type limit lies beyond r²SCAN's own band edge, so such a state could pin the Fermi level sooner. A hole or an electron in a wide orbital that is made of a band's own states is taken to move with that band's edge from r²SCAN to HSE06. The formation energies above include that change, which is 0.30 eV for the O vacancy (2+), 0.08 eV for the O vacancy (+, spin 1/2), 0.15 eV for Ba on O (2+), 0.23 eV for Ba on O (3+, spin 1/2), 0.08 eV for the Ba vacancy (−, spin 1/2), 0.05 eV for the O vacancy (2−), 0.05 eV for interstitial O (4−), 0.08 eV for interstitial O (−, spin 1/2), 0.03 eV for Ba on O (2−, spin 1), 0.05 eV for Ba on O (4−) and 0.03 eV for Ba on O (3−, spin 1/2).", "The remaining notes are on the crystal's structure and ground state.", "Another structure of this formula, one from Alexandria in space group R-3m, lies 79 meV per atom below the crystal.", "In r²SCAN+rVV10, a gap as narrow as this crystal's is often half the real one, or less."]}, "run_times": {"this_property": ["Our DFT code, r²SCAN single point, 2 runs (7 atoms): 7 s (54 k-points) and 9 s (256 k-points) on 4 vCPUs (AMD EPYC).", "Our DFT code, r²SCAN single point with band energies, 3 runs (7 atoms, 5×5×5 k-mesh): from 8 s (bands at 10 k-points) to 16 s (bands at 28 k-points) on 4 vCPUs (AMD EPYC), summing to 38 s.", "Our DFT code, HSE06 single point with band energies (7 atoms, 5×5×5 k-mesh, bands at 3 k-points): 62 s on 16 vCPUs (Intel Xeon).", "Our DFT code, r²SCAN single point with band energies (7 atoms, 5×5×5 k-mesh, bands at 4 k-points): 5 s on 4 vCPUs (Intel Xeon).", "Our DFT code, r²SCAN DFPT permittivity and Born charges with their ground state (7 atoms, 54 k-points): 60 s on 4 vCPUs (Intel Xeon).", "Our DFT code, r²SCAN DFPT Γ-point phonons with their ground state (7 atoms, 54 k-points): 5.2 min on 4 vCPUs (Intel Xeon).", "pydefect, finite-size charge corrections, 80 runs: 1 to 4 s each on 4 vCPUs, summing to 2.9 min.", "Its runs, timed or not, include those on the perfect crystal, and any on an element, but not those behind its hull of competing phases."]}}